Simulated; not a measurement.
{"material": "Fe in Au", "family": "solutes and stacking faults in silver and gold", "design": {"metal": "Au", "solute": "Fe"}, "method": "The DFT code. r²SCAN with PAW at 420 eV and Gaussian smearing of 0.2 eV, extrapolated to none. Periodic stacks of six close-packed layers of four atoms, with and without an intrinsic fault, have their atoms relaxed in a fixed cell, on a mesh of 15×15×5 k-points, or 17×17×6 in Cu. A solute's volume comes from the stress in a cube of 108 atoms, which the learned potential PET-OMat relaxes first. It has 6×6×6 k-points, or 3×3×3 where a solute off centre leaves too little symmetry, which moved three solutes' volumes by 0.3 to 0.8 Å³. Solutes from Ti to Co, Nb to Ru and Ta to Os are given a starting spin. If PET-OMat finds that a rattle lowers any stack with the solute, all four start from its rattled minima. Those stacks, and the ones with spin in Ag or Au, have 11×11×4 k-points, or 13×13×5 in Cu.", "check_against_measurements": {"summary": "Six pure metals' faults were compared with the medians of electron microscopy's values (among them Cockayne 1971, Stobbs 1971, Jenkins 1972, Carter 1977, Mills 1989 and Balk 2001), and the ratio between two of them was about 30% off. Five solutes' slopes were 1.6 mJ/m² off for each at.%, against 2.7 for predicting no change: Sn in Ag (Ruff 1967), and in Cu, where ours were all steeper, Al (Carter 1977 and others), Mn (Phil. Mag. A 56, 161, 1987), Zn (Howie 1961) and Ge (J. Phys. Soc. Japan 18 Suppl. II, 118, 1963), the last two being single alloys of 8 to 10 at.% that we set against other studies' pure Cu. A sixth, Mg in Al (Kritzinger 1967), whose measured change is within its own error, was missed by 36. Those slopes took the pure metal as the zero. After tests in thicker stacks the third layer replaced it, and the same five are then 0.95 mJ/m² off, which is no fresh test. Differences between solutes were tested only within Cu, while nothing checks a solute in Au or the added volume.", "properties": {"slope of the stacking-fault energy": {"bar": "missed, with an error of 1.6 mJ/m² on five solutes in Cu and Ag, which is just at the bar and beats the 2.7 of predicting no change, though counting an imprecise measurement in Al would make both about 15, and the slope's zero has since been changed", "least_change_taken_as_resolved": "2.4 mJ/m² per at.%"}}}, "no_result": "By r²SCAN, Fe keeps a moment of 3.4 µB in Au. Such a solute can settle in different states of nearly the same moment, two of which lay 0.7 eV apart by that method in an unrelaxed cell of Au₂₃Co. This exercise doesn't search them, so it gives no value.", "run_times": ["r²SCAN equation of state in the DFT code (1 atoms): 14 s on 16 vCPUs (Intel Xeon).", "vibrations with the learned potential PET-OMat (108 atoms): 68 s on 16 vCPUs (Intel Xeon).", "search for sites, and vibrations, with the learned potential PET-OMat (108 atoms): 131 s on 16 vCPUs (AMD EPYC).", "r²SCAN relaxation (108 atoms): 155 s on 16 vCPUs (AMD EPYC).", "r²SCAN relaxation (108 atoms): 331 s on 60 vCPUs (AMD EPYC)."]}